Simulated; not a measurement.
{"formula": "Rb2PuI4Cl2", "space_group": "P-1", "property": "refractive index and optical absorption", "method": {"name": "r²SCAN+rVV10 by independent particles, moved to HSE06's gap, without excitons, local fields, phonons or spin–orbit coupling", "program": "dft", "known_error": "We have no test on magnets, and in our tests on 54 other crystals with direct gaps over 1.2 eV, it missed the refractive index measured below the gap by 3% on average."}, "notes": ["Spin–orbit coupling, which is left out, splits a partly filled f shell, and may change the gap and this spectrum markedly.", "The onsets share the error of HSE06's gap. We have no test on such magnets, and in our tests on four magnetic dioxides of actinides HSE06 missed the measured gap by 0.3 eV on average.", "The remaining notes are on the crystal's structure and ground state.", "A partly filled 5f shell has several states in r²SCAN, and a calculation can end in one that is up to 0.1 eV per atom above the lowest, with another gap and another ranking of the magnetic orders. An order of the 5f electrons can distort a crystal far more here than it really does: in our tests it strained a cubic one by 3.5%.", "r²SCAN puts the filled 5f levels of plutonium too high and the empty ones too low, so the real gap may be much wider than r²SCAN's, as it was by 1.5 to 2 eV in our tests of three dioxides.", "r²SCAN+rVV10 can choose the wrong magnetic order, or give one to a crystal that really has none."], "caution": "Some of these results are doubtful; see the notes after them.", "structure": {"cell": {"a": 6.668, "b": 7.651, "c": 7.706, "alpha": 64.21, "beta": 81.28, "gamma": 84.57}, "sites": [["Rb", "2i", 0.3031, 0.3086, 0.3695], ["Pu", "1a", 0, 0, 0], ["I", "2i", 0.2139, 0.8147, 0.3564], ["I", "2i", 0.2248, 0.3635, 0.8762], ["Cl", "2i", 0.2931, 0.8886, 0.807]], "relaxed_in": "r²SCAN+rVV10", "starting_structure": "a calculated one from the Alexandria database"}, "values": {"refractive_index_at_long_wavelengths": 2.03, "electronic_permittivity": 4.14, "refractive_index_at_589_nm": 2.16, "refractive_index_at_589_nm_by_polarisation": {"at 38° from b": 1.97, "at 32° from a": 2.05, "at 54° from c": 2.45}, "birefringence_at_long_wavelengths": 0.206, "birefringence_at_589_nm": 0.483, "abbe_number": null, "onset_of_direct_absorption_at_1_per_μm_eV": 1.74, "onset_above_band_gap_eV": 0.25, "onset_of_direct_absorption_at_10_per_μm_eV": 2.58, "direct_absorption_at_589_nm_per_μm": 7.1, "efficiency_of_an_ideal_solar_cell_0.5_μm_thick_by_direct_absorption_percent": 24.5}, "ground_state": {"method": "r²SCAN+rVV10", "program": "dft", "energy_above_hull_meV_per_atom": 45, "magnetic_order": "antiferromagnetic"}, "notes_on_the_results": {"notes": ["Every transition is moved up by 0.84 eV, which makes the least direct gap 1.51 eV, as in HSE06. That is also its band gap, to within 0.02 eV.", "The transition across r²SCAN+rVV10's least direct gap is forbidden or nearly so: its Kane energy 2|p|²/m is under 0.01 eV. No transition at that point up to 3.0 eV higher has a mean Kane energy of 1 eV.", "Some polarisation reaches 1 per μm at 1.69 eV, and at 1.85 eV all of them do, a spread of 0.16 eV. The first polarisation lies at 36° from b and the last at 33° from c, 88° apart.", "Up to 9 eV, the mean ε₂, smoothed by 0.1 eV, has peaks of 1.6 at 2.3 eV, 1.3 at 3.9 eV, 2.7 at 5.4 eV and 5.7 at 8.4 eV.", "Light of 589 nm lies above the direct gap, so the index there is the real part of a complex one, which we haven't tested and which can change fast with the wavelength. The mean index doesn't rise from 656 nm to 486, where it is 2.44 and 2.03, so it has no Abbe number.", "The mean indices, the absorption, its onsets and the efficiency are from n and k averaged over the three principal polarisations, whose permittivities are the eigenvalues of the complex tensor. The electronic permittivity is the mean of those eigenvalues in the static limit, and so needn't be the mean index squared. At 589 nm the three polarisations have indices of 2.02, 2.03 and 2.42, and coefficients 4πk/λ of 12, 2.1 and 7.0 per μm. The principal polarisations aren't all linear here, so their indices differ from those of linear ones, which give the birefringence. The onsets that are given for single polarisations are for linear ones, which needn't be these. Where the polarisations differ much, a real film or powder can be far from their mean, depending on its grains' size and orientation.", "Sunlight (AM1.5G) offers 29.3 mA/cm² above the band gap of 1.49 eV, of which a film 500 nm thick on a mirror, with no reflection at its front, absorbs 22.4. With only the radiative loss of a perfect absorber with that gap, a film's efficiency would be 24.5%. That is as uncertain as the absorption near the edge.", "The shift exceeds the gap that it corrects, so the strength of the absorption near the edge is uncertain. Where that absorption is strong, the index is uncertain too, even at long wavelengths. In a magnet one shift for all transitions is crude, and those within an ion's own shell, which colour many such crystals, are missing. With Pu, spin–orbit coupling could lower the edge by anything from almost nothing to about 1.2 eV, and no value from this spectrum is corrected for that. If p, d or f levels of Pu and I form a band edge, spin–orbit coupling mixes them, which can brighten a weak or forbidden transition, though not one that parity forbids, and can shrink the spread between polarisations. r²SCAN+rVV10 misplaces the f levels of Pu, so the transitions from or to them are unreliable.", "The remaining notes are on the crystal's structure and ground state.", "The crystal's relaxation began in space group C2/m with 9 atoms in the primitive cell, and didn't keep that symmetry.", "The ground state's moments on plutonium are the spins alone, without the orbital moments that spin–orbit coupling brings. The real moments on plutonium, and their order, may be quite different, or they may vanish."]}, "run_times": {"this_property": ["HSE06 single point with band energies, 2 runs (18 atoms, 12 k-points, bands at 6 k-points, spin-polarised): 24 to 37 min each on 32 vCPUs (Intel Xeon).", "PBEsol+U single point, 2 runs (18 atoms, 4 k-points, spin-polarised): 46 s to 4.6 min each on 4 vCPUs (Intel Xeon).", "PBEsol+U search for the lowest filling of the orbitals (18 atoms, 4 k-points, spin-polarised, light settings): 13 min on 4 vCPUs (Intel Xeon).", "r²SCAN+rVV10 single point with independent-particle optics, with its SCF unconverged, 2 runs (18 atoms, 72 k-points, spin-polarised): 14 min (1 k-point for the optics, 56 empty bands) and 15 min (141 empty bands) on 16 vCPUs (Intel Xeon).", "r²SCAN+rVV10 single point with independent-particle optics, 2 runs (18 atoms, 72 k-points, spin-polarised): 9.0 min (1 k-point for the optics, 56 empty bands) and 83 min (141 empty bands, k·p interpolation between the k-points) on 16 vCPUs (Intel Xeon).", "Together these used 66 vCPU-hours."]}}